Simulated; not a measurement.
{"formula": "La2YMnS5", "space_group": "Cmc2_1", "property": "Bader charges", "method": {"name": "r²SCAN, with Bader's analysis of the density", "program": "our DFT code", "known_error": "In our tests on over 100 crystals, our DFT code's and VASP's mean charges of an element differed by 0.01 e in the median, and by about 0.3 e at most, in perchlorates, where our DFT code's match a calculation with all the electrons."}, "notes": ["Sites are numbered by element in the order of the structure's list, and are given only where an element's atoms differ by 0.05 e or more.", "A Bader charge is not an oxidation state: in a salt it's usually smaller, and in an alloy it also counts how the atoms share the space.", "Our own script averages the atoms' charges, and gives any maximum of the density on a bond between two like atoms of a non-metal or metalloid to those atoms.", "Electrons between the atoms, as in an electride, count as an atom's unless the density has a maximum there.", "The remaining notes are on the crystal's structure and ground state.", "Without a U, r²SCAN can turn an insulating sulfide or selenide with moments into a metal, as r²SCAN did GaV₄S₈ in our tests, though most such metals had no gap in HSE06 either.", "r²SCAN can give a metal moments that are too large, or that the real one lacks, and can choose the wrong order."], "caution": "The crystal's structure or ground state is in some doubt; see the notes after the results.", "values": {"mean_charges_e": {"La": 1.83, "Y": 1.93, "Mn": 1.13, "S": -1.35}, "charges_of_unlike_sites_e": {"S1": -1.26, "S2": -1.38, "S3": -1.41, "S4": -1.4, "S5": -1.28}, "mean_basin_volumes_Å3": {"La": 21.4, "Y": 14.3, "Mn": 12.6, "S": 26.8}}, "structure": {"cell": {"a": 3.97, "b": 16.902, "c": 12.159}, "sites": [["La", "4a", 0, 0.1118, 0], ["La", "4a", 0, 0.1322, 0.3698], ["Y", "4a", 0, 0.2, 0.6698], ["Mn", "4a", 0, 0.4561, 0.2386], ["S", "4a", 0, 0.0423, 0.6354], ["S", "4a", 0, 0.2892, 0.0147], ["S", "4a", 0, 0.3175, 0.3256], ["S", "4a", 0, 0.3594, 0.6824], ["S", "4a", 0, 0.4923, 0.916]], "relaxed_in": "r²SCAN", "starting_structure": "a calculated one from the Alexandria database"}, "ground_state": {"method": "r²SCAN", "program": "our DFT code", "energy_above_hull_meV_per_atom": 47, "magnetic_order": "antiferromagnetic"}, "notes_on_the_results": {"notes": ["The remaining notes are on the crystal's structure and ground state.", "The crystal's relaxation moved far from the starting structure."]}, "run_times": {"this_property": ["Our DFT code, r²SCAN single point with Bader charges (36 atoms, 140 k-points, spin-polarised): 12 min on 16 vCPUs (AMD EPYC)."]}}